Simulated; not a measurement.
{"material": "amorphous Sn₀.₈Lu₀.₂O₁.₉ on 4H-SiC", "family": "amorphous insulators on GaN and silicon carbide", "design": {"channel": "4H-SiC", "host": "Sn", "guest": "Lu", "share": 0.2, "nitrogen": 0}, "what": "one cell of amorphous Sn₀.₈Lu₀.₂O₁.₉", "formula": "Lu8Sn32O76", "method": "Quenched from the melt with the learned potential PET-MAD, which also gave the vibrations, and relaxed with its cell in r²SCAN (our DFT code). The gap with vibrations is from one snapshot, so its difference from the gap at rest is noisy. A gap is at Γ. It passes over one filled level for every 20 anions, and up to as many empty ones that are spread over fewer than ten atoms. The optical permittivity is from r²SCAN in VASP.", "check_against_measurements": {"summary": "Barriers for holes were compared with 18 photoemission values from three groups, mostly of simple oxides on GaN. A change of insulator within one group's values was 0.63 eV off, against 1.03 eV for predicting no change, but among the metal oxides alone it was hardly better than predicting no change. Barriers for electrons failed the same check (1.6 eV off, no better than no change), and oxynitrides, the interface's own dipole and the other properties are unchecked.", "properties": {"barrier for holes": {"bar": "missed, with an error in a change of 0.63 eV, where 0.5 was allowed and predicting no change gives 1.03", "least_change_taken_as_resolved": "0.65 eV"}}, "failed": {"barrier for electrons": "an error in a change of 1.63 eV, against a bar of 0.50 and 1.60 for predicting no change"}}, "known_limit": "Against 12 measured cases on GaN and SiC, ten of this method's conduction edges were within about 0.8 eV, as often high as low. MgO's was about 3 eV too low, and that of an oxide of Al and Ti 1.5 eV too high. So a change in the barrier for electrons between insulators was no better than predicting none.", "caveats": ["By our own rule, a cell is partly crystallised if its cations' strongest Bragg peak is over half a perfect crystal's. Glassy ones have 0.15 to 0.4 of it, and some lie between.", "The hybrid's gaps of these glasses can miss those of real films by about 2 eV either way. Silica's is 9.9 eV against a measured 8.9 (Afanas'ev and Stesmans, 2000), and MgO's barriers on GaN are 2.3 eV for holes and 0.1 for electrons, against a measured 1.2 and 2.8 (Supardan and colleagues, 2019)."], "quench_ps": 13.8, "partly_crystallised": false, "density_g_cm3": 6.854, "optical_permittivity_zz": 3.97, "gap_ev": {"r2scan": 1.916, "hse06": 2.945, "dielectric_dependent_pbe0": 3.696, "dielectric_dependent_pbe0_with_vibrations": 3.337}, "cations": {"Lu": {"anions_around": 7.25, "median_bond_angstrom": 2.279}, "Sn": {"anions_around": 5.75, "median_bond_angstrom": 2.057}}, "largest_force_left_ev_angstrom": 0.043, "structure_from_learned_potential": {"lattice_angstrom": [[11.693, 0.0, 0.0], [0.0, 11.693, 0.0], [0.0, 0.0, 11.693]], "sites_fractional": [["O", 0.4539, 0.4842, 0.3041], ["O", 0.5757, 0.9399, 0.7514], ["O", 0.0295, 0.333, 0.0938], ["O", 0.2207, 0.6905, 0.3535], ["Sn", 0.6105, 0.5928, 0.2948], ["Sn", 0.9181, 0.1936, 0.1218], ["Lu", 0.5046, 0.5748, 0.8486], ["Sn", 0.6886, 0.738, 0.6152], ["O", 0.1906, 0.0285, 0.8999], ["O", 0.2617, 0.2569, 0.0204], ["O", 0.1227, 0.7281, 0.9532], ["Sn", 0.4335, 0.1659, 0.2809], ["O", 0.3732, 0.9065, 0.0304], ["O", 0.304, 0.592, 0.8826], ["Lu", 0.5845, 0.2742, 0.5746], ["Sn", 0.9843, 0.6909, 0.0664], ["Lu", 0.1494, 0.6232, 0.5242], ["O", 0.3436, 0.9911, 0.6175], ["O", 0.3535, 0.8385, 0.823], ["Sn", 0.2096, 0.5912, 0.2166], ["O", 0.5438, 0.8144, 0.5425], ["Sn", 0.82, 0.6145, 0.8229], ["O", 0.756, 0.669, 0.2201], ["Sn", 0.507, 0.9127, 0.9099], ["O", 0.616, 0.2687, 0.9487], ["O", 0.3738, 0.1081, 0.4262], ["Sn", 0.318, 0.1697, 0.5681], ["O", 0.9113, 0.5614, 0.9751], ["O", 0.3132, 0.7854, 0.5357], ["O", 0.4904, 0.7262, 0.9517], ["O", 0.1558, 0.9986, 0.4339], ["O", 0.9116, 0.9804, 0.8595], ["O", 0.4576, 0.091, 0.9386], ["Sn", 0.9709, 0.3915, 0.9409], ["O", 0.8507, 0.4328, 0.8117], ["O", 0.0476, 0.2564, 0.3014], ["O", 0.8237, 0.1605, 0.4068], ["O", 0.6935, 0.1139, 0.5829], ["O", 0.5389, 0.0475, 0.2062], ["Sn", 0.2548, 0.8629, 0.6883], ["Sn", 0.3085, 0.7487, 0.9755], ["Sn", 0.0249, 0.9419, 0.5275], ["O", 0.5084, 0.2607, 0.1535], ["Sn", 0.8476, 0.7834, 0.3127], ["O", 0.5849, 0.6077, 0.4629], ["O", 0.6351, 0.8845, 0.0285], ["O", 0.0648, 0.1117, 0.12], ["O", 0.5412, 0.7392, 0.2277], ["Sn", 0.1205, 0.6166, 0.8116], ["O", 0.1885, 0.1667, 0.675], ["Sn", 0.8571, 0.2086, 0.5796], ["Sn", 0.4604, 0.421, 0.1371], ["Sn", 0.8052, 0.9385, 0.9865], ["O", 0.3291, 0.5503, 0.5235], ["O", 0.4167, 0.322, 0.5385], ["O", 0.7571, 0.5774, 0.6448], ["O", 0.2939, 0.105, 0.1808], ["O", 0.3702, 0.9035, 0.3101], ["Sn", 0.4448, 0.6699, 0.5442], ["Lu", 0.6556, 0.699, 0.058], ["O", 0.1049, 0.9377, 0.6835], ["Sn", 0.5135, 0.9832, 0.5979], ["O", 0.5987, 0.3503, 0.7416], ["Sn", 0.1459, 0.3328, 0.6975], ["O", 0.815, 0.1948, 0.7448], ["O", 0.5701, 0.0042, 0.4343], ["O", 0.6958, 0.0506, 0.9068], ["O", 0.3102, 0.2966, 0.2868], ["Sn", 0.7457, 0.0026, 0.4436], ["O", 0.1974, 0.7037, 0.6913], ["O", 0.9987, 0.3, 0.5724], ["O", 0.474, 0.1531, 0.6656], ["Sn", 0.2735, 0.4195, 0.9466], ["Sn", 0.066, 0.365, 0.4247], ["O", 0.982, 0.5127, 0.4602], ["O", 0.813, 0.0531, 0.1115], ["Lu", 0.0565, 0.0794, 0.8], ["O", 0.3018, 0.3435, 0.7919], ["O", 0.9011, 0.9277, 0.4067], ["O", 0.5726, 0.2509, 0.3826], ["O", 0.7119, 0.8969, 0.3066], ["Sn", 0.3391, 0.4132, 0.4179], ["Lu", 0.7659, 0.0038, 0.7402], ["Sn", 0.7379, 0.3091, 0.843], ["Lu", 0.4676, 0.2537, 0.8383], ["Sn", 0.5349, 0.8968, 0.2888], ["Sn", 0.7277, 0.2953, 0.3407], ["O", 0.1267, 0.4977, 0.6743], ["O", 0.0472, 0.2731, 0.8254], ["O", 0.7374, 0.4694, 0.3433], ["O", 0.1852, 0.479, 0.3567], ["Sn", 0.8145, 0.5247, 0.4937], ["O", 0.7615, 0.3485, 0.521], ["O", 0.5893, 0.5314, 0.1329], ["Sn", 0.1708, 0.2389, 0.1742], ["O", 0.2966, 0.7075, 0.1353], ["O", 0.9742, 0.7965, 0.2032], ["O", 0.2086, 0.3255, 0.5162], ["O", 0.08, 0.7872, 0.4866], ["O", 0.1169, 0.4774, 0.9154], ["Lu", 0.6389, 0.1365, 0.0696], ["O", 0.8543, 0.2652, 0.9719], ["O", 0.6743, 0.5831, 0.9085], ["O", 0.8046, 0.6956, 0.4584], ["O", 0.7476, 0.7712, 0.7731], ["Sn", 0.2352, 0.8549, 0.3914], ["O", 0.5297, 0.6457, 0.6877], ["O", 0.7674, 0.2563, 0.184], ["Sn", 0.3003, 0.0661, 0.015], ["O", 0.9296, 0.0552, 0.6171], ["O", 0.749, 0.8985, 0.5828], ["O", 0.4478, 0.4189, 0.9573], ["O", 0.2909, 0.4651, 0.1191], ["O", 0.0565, 0.5714, 0.1604], ["O", 0.9676, 0.6582, 0.757], ["O", 0.8373, 0.7709, 0.006]]}, "structure_after_r2scan": {"lattice_angstrom": [[11.605, -0.068, -0.018], [-0.068, 11.456, -0.121], [-0.018, -0.121, 11.69]], "sites_fractional": [["O", 0.3958, 0.4932, 0.2939], ["O", 0.5776, 0.9145, 0.7436], ["O", 0.0308, 0.3331, 0.0772], ["O", 0.2243, 0.7026, 0.3323], ["Sn", 0.6537, 0.6047, 0.294], ["Sn", 0.9163, 0.2076, 0.1269], ["Lu", 0.4938, 0.5442, 0.8149], ["Sn", 0.6657, 0.7677, 0.6705], ["O", 0.1932, 0.996, 0.8838], ["O", 0.2496, 0.2231, 0.9899], ["O", 0.1526, 0.7296, 0.9609], ["Sn", 0.4331, 0.1611, 0.2854], ["O", 0.3784, 0.8849, 0.0466], ["O", 0.3084, 0.5825, 0.8652], ["Lu", 0.5697, 0.273, 0.5817], ["Sn", 0.0067, 0.6955, 0.0634], ["Lu", 0.1793, 0.6423, 0.5209], ["O", 0.3279, 0.9894, 0.6306], ["O", 0.374, 0.8312, 0.8343], ["Sn", 0.2293, 0.5697, 0.2249], ["O", 0.563, 0.8192, 0.5388], ["Sn", 0.8396, 0.6123, 0.8104], ["O", 0.7624, 0.6882, 0.1891], ["Sn", 0.522, 0.9049, 0.9188], ["O", 0.5999, 0.2613, 0.9337], ["O", 0.396, 0.0876, 0.4429], ["Sn", 0.2698, 0.1507, 0.5347], ["O", 0.9026, 0.5672, 0.9788], ["O", 0.3384, 0.7806, 0.5125], ["O", 0.51, 0.6986, 0.9403], ["O", 0.1653, 0.028, 0.4491], ["O", 0.8889, 0.0054, 0.8614], ["O", 0.4445, 0.0713, 0.9322], ["Sn", 0.9634, 0.3968, 0.9337], ["O", 0.8637, 0.4385, 0.7899], ["O", 0.0355, 0.2734, 0.2879], ["O", 0.8281, 0.1719, 0.4117], ["O", 0.7007, 0.1186, 0.5767], ["O", 0.5452, 0.0522, 0.2039], ["Sn", 0.2446, 0.8908, 0.7436], ["Sn", 0.3364, 0.7228, 0.9789], ["Sn", 0.0304, 0.9567, 0.5377], ["O", 0.498, 0.2731, 0.161], ["Sn", 0.8593, 0.7955, 0.2958], ["O", 0.6011, 0.5558, 0.454], ["O", 0.6408, 0.8566, 0.0453], ["O", 0.0599, 0.1129, 0.118], ["O", 0.5309, 0.7287, 0.3197], ["Sn", 0.1429, 0.6205, 0.8044], ["O", 0.1748, 0.1636, 0.6744], ["Sn", 0.8471, 0.2273, 0.5886], ["Sn", 0.4504, 0.4396, 0.1358], ["Sn", 0.7989, 0.936, 0.9906], ["O", 0.3487, 0.5488, 0.524], ["O", 0.3926, 0.2972, 0.5492], ["O", 0.7743, 0.623, 0.6437], ["O", 0.2929, 0.104, 0.1743], ["O", 0.3736, 0.916, 0.2899], ["Sn", 0.4735, 0.6697, 0.5029], ["Lu", 0.6832, 0.6705, 0.0202], ["O", 0.0869, 0.9362, 0.6957], ["Sn", 0.4945, 0.9808, 0.5883], ["O", 0.5623, 0.3726, 0.7423], ["Sn", 0.1386, 0.3366, 0.6893], ["O", 0.7734, 0.2262, 0.7456], ["O", 0.581, 0.0005, 0.4342], ["O", 0.6652, 0.028, 0.9193], ["O", 0.2952, 0.2662, 0.317], ["Sn", 0.7536, 0.9977, 0.4578], ["O", 0.2095, 0.7286, 0.6912], ["O", 0.9861, 0.3233, 0.5771], ["O", 0.5048, 0.1338, 0.6835], ["Sn", 0.259, 0.3987, 0.9467], ["Sn", 0.0447, 0.3798, 0.4215], ["O", 0.9677, 0.5291, 0.4648], ["O", 0.8109, 0.0658, 0.1034], ["Lu", 0.0444, 0.0855, 0.8051], ["O", 0.2928, 0.3443, 0.7853], ["O", 0.9092, 0.9302, 0.4174], ["O", 0.5628, 0.26, 0.3869], ["O", 0.7256, 0.9091, 0.3], ["Sn", 0.3298, 0.4025, 0.4287], ["Lu", 0.7435, 0.0368, 0.7477], ["Sn", 0.7135, 0.3545, 0.8493], ["Lu", 0.4483, 0.2345, 0.8336], ["Sn", 0.5453, 0.8995, 0.2884], ["Sn", 0.7236, 0.2977, 0.3489], ["O", 0.1391, 0.5078, 0.6636], ["O", 0.0386, 0.277, 0.8193], ["O", 0.7665, 0.466, 0.3298], ["O", 0.1778, 0.4848, 0.3731], ["Sn", 0.7978, 0.5387, 0.4949], ["O", 0.7448, 0.3636, 0.5293], ["O", 0.5949, 0.5362, 0.1429], ["Sn", 0.1739, 0.2422, 0.1653], ["O", 0.3494, 0.6116, 0.1083], ["O", 0.9986, 0.8012, 0.2058], ["O", 0.1861, 0.3151, 0.5096], ["O", 0.104, 0.8109, 0.479], ["O", 0.114, 0.4809, 0.9083], ["Lu", 0.6389, 0.1594, 0.0744], ["O", 0.8299, 0.2931, 0.9763], ["O", 0.6759, 0.528, 0.8851], ["O", 0.7836, 0.6923, 0.4108], ["O", 0.7333, 0.7525, 0.8307], ["Sn", 0.2512, 0.8658, 0.3916], ["O", 0.5313, 0.6477, 0.6719], ["O", 0.7617, 0.2611, 0.1895], ["Sn", 0.2964, 0.0432, 0.0143], ["O", 0.9349, 0.08, 0.6284], ["O", 0.7691, 0.8998, 0.6101], ["O", 0.4317, 0.4152, 0.9633], ["O", 0.2575, 0.4043, 0.1275], ["O", 0.0788, 0.5723, 0.1503], ["O", 0.9882, 0.6814, 0.777], ["O", 0.8685, 0.7832, 0.007]]}, "run_times": ["r²SCAN and HSE06 on the channel's crystal in our DFT code (8 atoms): 8 s on 16 vCPUs (Intel Xeon).", "melt, quench and vibrations of the glass with PET-MAD, 6 runs (116 atoms): 1,547 to 3,059 s each on 4 vCPUs (AMD EPYC).", "r²SCAN relaxation of the glass in our DFT code, 6 runs (116 atoms): 256 to 1,118 s each on 16 vCPUs (AMD EPYC, Intel Xeon).", "levels of the glass in our DFT code, once with HSE06 and twice with dielectric-dependent PBE0, 6 runs (116 atoms): 497 to 1,240 s each on 16 vCPUs (AMD EPYC, Intel Xeon).", "melt and quench of the insulator on the channel with PET-MAD, 10 runs (267 atoms): 672 to 1,689 s each on 16 vCPUs (AMD EPYC, Intel Xeon).", "r²SCAN relaxation of the stack in our DFT code, 10 runs (363 atoms): 259 to 654 s each on 16 vCPUs (AMD EPYC, Intel Xeon)."]}